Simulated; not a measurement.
{"formula": "ZrGe2O6", "space_group": "C2/c", "property": "surface energy and band edges", "of": {"face": "(1 0 0)", "termination": "O, with Ge at 0.65 Å, O at 2.13 Å and O at 2.42 Å beneath it as cut"}, "method": {"name": "r²SCAN on a slab, with HSE06 for the band edges that are marked so", "program": "dft", "known_error": "In our tests on ten faces, ionisation energies were on average 0.4 eV off in HSE06 and 0.8 in r²SCAN, and up to 1.1 and 1.7 too low (MgO), and seven faces' affinities 0.3 and 0.4 eV off on average, and up to 0.9 and 1.2; the surface energy is untested."}, "notes": ["The band edges are the crystal's own, and leave out the face's states in the gap.", "The cut isn't flat, but goes round some atoms.", "The cut breaks 7.6 Ge–O (1.73 Å) bonds per nm², for the two new faces together.", "The slab is bare and stoichiometric. A learned potential (PET-OMat) chose its cut and starting positions, from which r²SCAN relaxed it, with its middle held. A reconstruction may have been missed.", "The remaining notes are on the crystal's structure and ground state.", "The gap in r²SCAN is typically 20 to 30% too narrow, by our tests."], "caution": "Some of these results are doubtful; see the notes after them.", "values": {"surface_energy_J_per_m2": 0.68, "ionisation_energy_eV": 8.59, "electron_affinity_eV": 3.76, "ionisation_energy_hse06_eV": 9.49, "electron_affinity_hse06_eV": 3.44, "gap_at_face_eV": 4.64, "filled_surface_states_above_valence_top_eV": 0.2, "tensile_surface_stress_averaged_over_directions_N_per_m": -0.6, "outer_atoms_move_out_from_slab_middle_A": {"O": 0.0}}, "structure": {"cell": {"a": 10.239, "b": 9.358, "c": 5.659, "beta": 109.38}, "sites": [["Zr", "4e", 0, 0.1094, 0.25], ["Ge", "8f", 0.2014, 0.4182, 0.2507], ["O", "8f", 0.1159, 0.0618, 0.6303], ["O", "8f", 0.1339, 0.492, 0.9538], ["O", "8f", 0.1455, 0.2426, 0.23]], "relaxed_in": "r²SCAN", "starting_structure": "a calculated one from the Alexandria database", "slab": {"atoms": 90, "thickness_A": 24.1, "surface_cell": {"a": 5.66, "b": 9.36, "gamma": 90.0}}}, "ground_state": {"method": "r²SCAN", "program": "dft", "energy_above_hull_meV_per_atom": 69, "magnetic_order": "none"}, "notes_on_the_results": {"notes": ["Relaxing forms new Ge–O bonds of 1.75 Å in place of severed ones.", "It moves Ge atoms by up to 1.2 Å, so the values are of a face that has rearranged, and may no longer end as it was cut."]}, "run_times": {"this_property": ["The learned potential PET-OMat, first guess at the structure, which DFT may not use (18 atoms): 12 s on 4 vCPUs (AMD EPYC).", "The learned potential PET-OMat, screening and relaxations of candidate slabs, 4 runs: from 2.2 min (at most 128 atoms, 1 face) to 15 min (at most 128 atoms, 14 faces) on 16 vCPUs, summing to 29 min.", "r²SCAN relaxation in a fixed cell, 8 runs (cell with vacuum): from 16 s (36 atoms, 9 k-points, 6 steps) to 65 s (90 atoms, 9 k-points, 7 steps) on 16 vCPUs (AMD EPYC), summing to 4.3 min.", "r²SCAN single point, 10 runs (cell with vacuum): from 12 s (36 atoms, 12 k-points) to 43 s (90 atoms, 9 k-points) on 16 vCPUs (AMD EPYC), summing to 3.7 min.", "r²SCAN single point, 5 runs: from 14 s (18 atoms, 48 k-points) to 23 s (36 atoms, 6 k-points, cell with vacuum) on 4 vCPUs (AMD EPYC), summing to 92 s.", "r²SCAN single point with band energies, 4 runs (cell with vacuum): from 37 s (54 atoms, 12 k-points, bands at 29 k-points) to 96 s (90 atoms, 12 k-points, bands at 18 k-points) on 16 vCPUs (AMD EPYC), summing to 4.5 min.", "r²SCAN single point with band energies, 2 runs (18 atoms, bands at 1 k-point): 10 s (24 k-points) and 11 s (36 k-points) on 4 vCPUs (AMD EPYC).", "HSE06 single point with band energies (18 atoms, 24 k-points, bands at 1 k-point): 18 s on 16 vCPUs (AMD EPYC).", "HSE06 single point, 4 runs (cell with vacuum): from 4.6 min (36 atoms, 6 k-points) to 17 min (54 atoms, 6 k-points) on 16 vCPUs (AMD EPYC), summing to 37 min.", "Together these used 21 vCPU-hours.", "These runs were for 4 cuts of its faces together."]}}